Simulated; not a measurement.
{"series": "the vacancy at site 196 in a stack of amorphous HfO₂ on amorphous SiO₂, and in stacks of the same bonding, by the share of Zr among Hf and Zr", "what_changes": "the share of Zr among Hf and Zr", "about": "These values are gathered from the members' own records, and the series may have further members that aren't given here. A pair of members is compared in the methods that have both. The methods disagree on it if two put it in opposite orders, each by more than any stated margin, and it's otherwise too close to tell if one is within that margin. Signs are counted likewise. A percentage is null where the mean size is within the margin. Agreement between methods doesn't show that they're right.", "quantities": [{"quantity": "the level +2/+1, in eV over the valence edge that each member names", "methods_and_checks": ["Plane-wave PAW DFT, with waves that fade out about a cutoff of 510 eV and end at 561, the one k-point (¼, ¼, ¼) and 0.01 eV of Gaussian smearing. The meta-GGA r²SCAN and the screened hybrid HSE06 each relaxed all the atoms, at a fixed lattice. Each cell is a periodic stack of 200 to 350 atoms or so, and a charge's images are corrected for in a model of layered dielectrics. Each charge has the lowest form that a search found near that site with the charge kept at the defect. Where a level lies outside the stack's gap, one of its charges is only metastable, and may lie several eV over a form that gives its carrier to the bands. A layer's band edges are calculated apart, in the same functional on a k-mesh, and lined up by the potential at its inner atoms. They are the bulk material's, and lack a thin layer's confinement, though a monolayer's are those of the lone sheet. A crystal's have r²SCAN's shift from spin–orbit coupling, which nothing else has, and a glass's lie in the tails of its bands. Against 10 measured levels of dangling bonds at Si and SiC under SiO₂, HSE06 was 0.58 eV off on average (28% of the gap). That failed our check, as it did no better between like cases than predicting no change. On Si its +1/0 levels were on average 0.31 eV too low (28%), and its 0/−1 levels 0.13 eV too high (12%). On SiC those of a C adatom over a second-layer C, which may not be the measured centre, were 2.01 eV too high (62%). Against 46 measured levels of main-group defects in bulk crystals, placed in the middle of such stacks' channels, HSE06 gave a value for 43, and was 0.13 eV off on average (7% of the gap). That missed our marks, but beat predicting no change between like cases. Against 24 measured levels of transition metals placed likewise, HSE06 was 0.18 eV off on average (13% of the gap). That passed our check. Against 9 measured levels in insulators, which are less surely assigned, HSE06 gave a value for 7, and was 0.54 eV off on average (8% of the insulator's calculated gap), mostly too low. That missed our marks, but beat predicting no change between like cases. Against 36 measured valence offsets at insulators, HSE06 was 0.73 eV off on average (36% of their size), mostly too low. That missed our marks, but beat predicting no change between like cases. HSE06's isotropic hyperfine couplings were a median of 22% from 9 measured ones. That missed our marks, but beat predicting no change between like cases. No vacancy was annealed. An ionic glass can close up around an ionised one, so charge +2 may reach lower forms, which would raise its levels. In two bulk cells of amorphous IGZO, anneals gained 0.5 to 0.9 eV, though much of that may have been the glass's own ageing."], "members": [{"member": "0%: a vacancy of O, 3.1 Å into the amorphous SiO₂ from interface 1, amorphous HfO₂ under amorphous SiO₂ (at O196, which was bonded to two Si), from the valence edge of amorphous HfO₂", "note": "In HSE06 these two charges are never the lowest together.", "HSE06": 3.21, "HISS": 3.92, "TASK": 2.42, "r²SCAN": 2.34}, {"member": "50%: a vacancy of O, 3.1 Å into the amorphous SiO₂ from interface 1, amorphous Hf₀.₅Zr₀.₅O₂ under amorphous SiO₂ (at O196, which was bonded to two Si), from the valence edge of amorphous Hf₀.₅Zr₀.₅O₂", "note": "In HSE06 these two charges are never the lowest together. In r²SCAN charge +1 lies 0.32 eV lower, by its relaxation alone, once the defect has moved to a site nearby, which isn't counted here. In a cell of twice the area, charge +2 relaxed to other bonds, which is part of its change there.", "HSE06": 3.49, "HISS": 4.14, "TASK": 2.66, "r²SCAN": 2.64}, {"member": "100%: a vacancy of O, 3.1 Å into the amorphous SiO₂ from interface 1, amorphous ZrO₂ under amorphous SiO₂ (at O196, which was bonded to two Si), from the valence edge of amorphous ZrO₂", "note": "In HSE06 these two charges are never the lowest together.", "HSE06": 3.31, "HISS": 4.03, "TASK": 2.53, "r²SCAN": 2.44}], "agreement": {"margin": 0.05, "HISS against HSE06": {"on_each_member's_sign": {"agree": 3, "disagree": 0}, "on_each_pair's_order": {"agree": 3, "disagree": 0}, "mean_difference": 0.693, "mean_absolute_difference_as_percent_of_the_mean_size": 20.8, "mean_absolute_difference_in_changes_between_members_as_percent_of_their_mean_size": 25.0}, "TASK against HSE06": {"on_each_member's_sign": {"agree": 3, "disagree": 0}, "on_each_pair's_order": {"agree": 3, "disagree": 0}, "mean_difference": -0.8, "mean_absolute_difference_as_percent_of_the_mean_size": 24.0, "mean_absolute_difference_in_changes_between_members_as_percent_of_their_mean_size": 17.9}, "r²SCAN against HSE06": {"on_each_member's_sign": {"agree": 3, "disagree": 0}, "on_each_pair's_order": {"agree": 3, "disagree": 0}, "mean_difference": -0.863, "mean_absolute_difference_as_percent_of_the_mean_size": 25.9, "mean_absolute_difference_in_changes_between_members_as_percent_of_their_mean_size": 7.1}}}, {"quantity": "the level +2/0, in eV over the valence edge that each member names", "methods_and_checks": ["Plane-wave PAW DFT, with waves that fade out about a cutoff of 510 eV and end at 561, the one k-point (¼, ¼, ¼) and 0.01 eV of Gaussian smearing. The meta-GGA r²SCAN and the screened hybrid HSE06 each relaxed all the atoms, at a fixed lattice. Each cell is a periodic stack of 200 to 350 atoms or so, and a charge's images are corrected for in a model of layered dielectrics. Each charge has the lowest form that a search found near that site with the charge kept at the defect. Where a level lies outside the stack's gap, one of its charges is only metastable, and may lie several eV over a form that gives its carrier to the bands. A layer's band edges are calculated apart, in the same functional on a k-mesh, and lined up by the potential at its inner atoms. They are the bulk material's, and lack a thin layer's confinement, though a monolayer's are those of the lone sheet. A crystal's have r²SCAN's shift from spin–orbit coupling, which nothing else has, and a glass's lie in the tails of its bands. Against 10 measured levels of dangling bonds at Si and SiC under SiO₂, HSE06 was 0.58 eV off on average (28% of the gap). That failed our check, as it did no better between like cases than predicting no change. On Si its +1/0 levels were on average 0.31 eV too low (28%), and its 0/−1 levels 0.13 eV too high (12%). On SiC those of a C adatom over a second-layer C, which may not be the measured centre, were 2.01 eV too high (62%). Against 46 measured levels of main-group defects in bulk crystals, placed in the middle of such stacks' channels, HSE06 gave a value for 43, and was 0.13 eV off on average (7% of the gap). That missed our marks, but beat predicting no change between like cases. Against 24 measured levels of transition metals placed likewise, HSE06 was 0.18 eV off on average (13% of the gap). That passed our check. Against 9 measured levels in insulators, which are less surely assigned, HSE06 gave a value for 7, and was 0.54 eV off on average (8% of the insulator's calculated gap), mostly too low. That missed our marks, but beat predicting no change between like cases. Against 36 measured valence offsets at insulators, HSE06 was 0.73 eV off on average (36% of their size), mostly too low. That missed our marks, but beat predicting no change between like cases. HSE06's isotropic hyperfine couplings were a median of 22% from 9 measured ones. That missed our marks, but beat predicting no change between like cases. No vacancy was annealed. An ionic glass can close up around an ionised one, so charge +2 may reach lower forms, which would raise its levels. In two bulk cells of amorphous IGZO, anneals gained 0.5 to 0.9 eV, though much of that may have been the glass's own ageing."], "members": [{"member": "0%: a vacancy of O, 3.1 Å into the amorphous SiO₂ from interface 1, amorphous HfO₂ under amorphous SiO₂ (at O196, which was bonded to two Si), from the valence edge of amorphous HfO₂", "HSE06": 2.76, "HISS": 3.38, "TASK": 2.4, "r²SCAN": 1.9}, {"member": "50%: a vacancy of O, 3.1 Å into the amorphous SiO₂ from interface 1, amorphous Hf₀.₅Zr₀.₅O₂ under amorphous SiO₂ (at O196, which was bonded to two Si), from the valence edge of amorphous Hf₀.₅Zr₀.₅O₂", "note": "In r²SCAN charge +1 lies 0.32 eV lower, by its relaxation alone, once the defect has moved to a site nearby, which isn't counted here. In a cell of twice the area, charge +2 relaxed to other bonds, which is part of its change there.", "HSE06": 2.88, "HISS": 3.5, "TASK": 2.38, "r²SCAN": 2.05}, {"member": "100%: a vacancy of O, 3.1 Å into the amorphous SiO₂ from interface 1, amorphous ZrO₂ under amorphous SiO₂ (at O196, which was bonded to two Si), from the valence edge of amorphous ZrO₂", "HSE06": 2.85, "HISS": 3.47, "TASK": 2.51, "r²SCAN": 2.03}], "agreement": {"margin": 0.05, "HISS against HSE06": {"on_each_member's_sign": {"agree": 3, "disagree": 0}, "on_each_pair's_order": {"agree": 2, "disagree": 0, "too_close_to_tell": 1}, "mean_difference": 0.62, "mean_absolute_difference_as_percent_of_the_mean_size": 21.9, "mean_absolute_difference_in_changes_between_members_as_percent_of_their_mean_size": 0.0}, "TASK against HSE06": {"on_each_member's_sign": {"agree": 3, "disagree": 0}, "on_each_pair's_order": {"agree": 1, "disagree": 0, "too_close_to_tell": 2}, "mean_difference": -0.4, "mean_absolute_difference_as_percent_of_the_mean_size": 14.1, "mean_absolute_difference_in_changes_between_members_as_percent_of_their_mean_size": 133.3}, "r²SCAN against HSE06": {"on_each_member's_sign": {"agree": 3, "disagree": 0}, "on_each_pair's_order": {"agree": 2, "disagree": 0, "too_close_to_tell": 1}, "mean_difference": -0.837, "mean_absolute_difference_as_percent_of_the_mean_size": 29.6, "mean_absolute_difference_in_changes_between_members_as_percent_of_their_mean_size": 33.3}}}, {"quantity": "the level +1/0, in eV over the valence edge that each member names", "methods_and_checks": ["Plane-wave PAW DFT, with waves that fade out about a cutoff of 510 eV and end at 561, the one k-point (¼, ¼, ¼) and 0.01 eV of Gaussian smearing. The meta-GGA r²SCAN and the screened hybrid HSE06 each relaxed all the atoms, at a fixed lattice. Each cell is a periodic stack of 200 to 350 atoms or so, and a charge's images are corrected for in a model of layered dielectrics. Each charge has the lowest form that a search found near that site with the charge kept at the defect. Where a level lies outside the stack's gap, one of its charges is only metastable, and may lie several eV over a form that gives its carrier to the bands. A layer's band edges are calculated apart, in the same functional on a k-mesh, and lined up by the potential at its inner atoms. They are the bulk material's, and lack a thin layer's confinement, though a monolayer's are those of the lone sheet. A crystal's have r²SCAN's shift from spin–orbit coupling, which nothing else has, and a glass's lie in the tails of its bands. Against 10 measured levels of dangling bonds at Si and SiC under SiO₂, HSE06 was 0.58 eV off on average (28% of the gap). That failed our check, as it did no better between like cases than predicting no change. On Si its +1/0 levels were on average 0.31 eV too low (28%), and its 0/−1 levels 0.13 eV too high (12%). On SiC those of a C adatom over a second-layer C, which may not be the measured centre, were 2.01 eV too high (62%). Against 46 measured levels of main-group defects in bulk crystals, placed in the middle of such stacks' channels, HSE06 gave a value for 43, and was 0.13 eV off on average (7% of the gap). That missed our marks, but beat predicting no change between like cases. Against 24 measured levels of transition metals placed likewise, HSE06 was 0.18 eV off on average (13% of the gap). That passed our check. Against 9 measured levels in insulators, which are less surely assigned, HSE06 gave a value for 7, and was 0.54 eV off on average (8% of the insulator's calculated gap), mostly too low. That missed our marks, but beat predicting no change between like cases. Against 36 measured valence offsets at insulators, HSE06 was 0.73 eV off on average (36% of their size), mostly too low. That missed our marks, but beat predicting no change between like cases. HSE06's isotropic hyperfine couplings were a median of 22% from 9 measured ones. That missed our marks, but beat predicting no change between like cases. No vacancy was annealed. An ionic glass can close up around an ionised one, so charge +2 may reach lower forms, which would raise its levels. In two bulk cells of amorphous IGZO, anneals gained 0.5 to 0.9 eV, though much of that may have been the glass's own ageing."], "members": [{"member": "0%: a vacancy of O, 3.1 Å into the amorphous SiO₂ from interface 1, amorphous HfO₂ under amorphous SiO₂ (at O196, which was bonded to two Si), from the valence edge of amorphous HfO₂", "note": "In HSE06 these two charges are never the lowest together.", "HSE06": 2.32, "HISS": 2.84, "TASK": 2.38, "r²SCAN": 1.47}, {"member": "50%: a vacancy of O, 3.1 Å into the amorphous SiO₂ from interface 1, amorphous Hf₀.₅Zr₀.₅O₂ under amorphous SiO₂ (at O196, which was bonded to two Si), from the valence edge of amorphous Hf₀.₅Zr₀.₅O₂", "note": "In HSE06 these two charges are never the lowest together. In r²SCAN charge +1 lies 0.32 eV lower, by its relaxation alone, once the defect has moved to a site nearby, which isn't counted here. In a cell of twice the area, charge +2 relaxed to other bonds, which is part of its change there.", "HSE06": 2.27, "HISS": 2.87, "TASK": 2.1, "r²SCAN": 1.45}, {"member": "100%: a vacancy of O, 3.1 Å into the amorphous SiO₂ from interface 1, amorphous ZrO₂ under amorphous SiO₂ (at O196, which was bonded to two Si), from the valence edge of amorphous ZrO₂", "note": "In HSE06 these two charges are never the lowest together.", "HSE06": 2.39, "HISS": 2.9, "TASK": 2.48, "r²SCAN": 1.63}], "agreement": {"margin": 0.05, "HISS against HSE06": {"on_each_member's_sign": {"agree": 3, "disagree": 0}, "on_each_pair's_order": {"agree": 1, "disagree": 0, "too_close_to_tell": 2}, "mean_difference": 0.543, "mean_absolute_difference_as_percent_of_the_mean_size": 23.4, "mean_absolute_difference_in_changes_between_members_as_percent_of_their_mean_size": 75.0}, "TASK against HSE06": {"on_each_member's_sign": {"agree": 3, "disagree": 0}, "on_each_pair's_order": {"agree": 2, "disagree": 0, "too_close_to_tell": 1}, "mean_difference": -0.00667, "mean_absolute_difference_as_percent_of_the_mean_size": 4.6, "mean_absolute_difference_in_changes_between_members_as_percent_of_their_mean_size": 216.7}, "r²SCAN against HSE06": {"on_each_member's_sign": {"agree": 3, "disagree": 0}, "on_each_pair's_order": {"agree": 2, "disagree": 0, "too_close_to_tell": 1}, "mean_difference": -0.81, "mean_absolute_difference_as_percent_of_the_mean_size": 34.8, "mean_absolute_difference_in_changes_between_members_as_percent_of_their_mean_size": 75.0}}}, {"quantity": "the formation energy of charge +2, in eV, with atoms exchanged with their elements and the Fermi level at the valence edge that each member names", "methods_and_checks": ["Plane-wave PAW DFT, with waves that fade out about a cutoff of 510 eV and end at 561, the one k-point (¼, ¼, ¼) and 0.01 eV of Gaussian smearing. The meta-GGA r²SCAN and the screened hybrid HSE06 each relaxed all the atoms, at a fixed lattice. Each cell is a periodic stack of 200 to 350 atoms or so, and a charge's images are corrected for in a model of layered dielectrics. Each charge has the lowest form that a search found near that site with the charge kept at the defect. Where a level lies outside the stack's gap, one of its charges is only metastable, and may lie several eV over a form that gives its carrier to the bands. A layer's band edges are calculated apart, in the same functional on a k-mesh, and lined up by the potential at its inner atoms. They are the bulk material's, and lack a thin layer's confinement, though a monolayer's are those of the lone sheet. A crystal's have r²SCAN's shift from spin–orbit coupling, which nothing else has, and a glass's lie in the tails of its bands. Against 10 measured levels of dangling bonds at Si and SiC under SiO₂, HSE06 was 0.58 eV off on average (28% of the gap). That failed our check, as it did no better between like cases than predicting no change. On Si its +1/0 levels were on average 0.31 eV too low (28%), and its 0/−1 levels 0.13 eV too high (12%). On SiC those of a C adatom over a second-layer C, which may not be the measured centre, were 2.01 eV too high (62%). Against 46 measured levels of main-group defects in bulk crystals, placed in the middle of such stacks' channels, HSE06 gave a value for 43, and was 0.13 eV off on average (7% of the gap). That missed our marks, but beat predicting no change between like cases. Against 24 measured levels of transition metals placed likewise, HSE06 was 0.18 eV off on average (13% of the gap). That passed our check. Against 9 measured levels in insulators, which are less surely assigned, HSE06 gave a value for 7, and was 0.54 eV off on average (8% of the insulator's calculated gap), mostly too low. That missed our marks, but beat predicting no change between like cases. Against 36 measured valence offsets at insulators, HSE06 was 0.73 eV off on average (36% of their size), mostly too low. That missed our marks, but beat predicting no change between like cases. HSE06's isotropic hyperfine couplings were a median of 22% from 9 measured ones. That missed our marks, but beat predicting no change between like cases. No vacancy was annealed. An ionic glass can close up around an ionised one, so charge +2 may reach lower forms, which would raise its levels. In two bulk cells of amorphous IGZO, anneals gained 0.5 to 0.9 eV, though much of that may have been the glass's own ageing."], "members": [{"member": "0%: a vacancy of O, 3.1 Å into the amorphous SiO₂ from interface 1, amorphous HfO₂ under amorphous SiO₂ (at O196, which was bonded to two Si), from the valence edge of amorphous HfO₂", "HISS": -0.3, "r²SCAN": 2.38}, {"member": "50%: a vacancy of O, 3.1 Å into the amorphous SiO₂ from interface 1, amorphous Hf₀.₅Zr₀.₅O₂ under amorphous SiO₂ (at O196, which was bonded to two Si), from the valence edge of amorphous Hf₀.₅Zr₀.₅O₂", "note": "In r²SCAN charge +1 lies 0.32 eV lower, by its relaxation alone, once the defect has moved to a site nearby, which isn't counted here. In a cell of twice the area, charge +2 relaxed to other bonds, which is part of its change there.", "HSE06": 0.25, "HISS": -0.56, "r²SCAN": 2.08}, {"member": "100%: a vacancy of O, 3.1 Å into the amorphous SiO₂ from interface 1, amorphous ZrO₂ under amorphous SiO₂ (at O196, which was bonded to two Si), from the valence edge of amorphous ZrO₂", "r²SCAN": 2.11}]}, {"quantity": "the formation energy of charge +1, in eV, with atoms exchanged with their elements and the Fermi level at the valence edge that each member names", "methods_and_checks": ["Plane-wave PAW DFT, with waves that fade out about a cutoff of 510 eV and end at 561, the one k-point (¼, ¼, ¼) and 0.01 eV of Gaussian smearing. The meta-GGA r²SCAN and the screened hybrid HSE06 each relaxed all the atoms, at a fixed lattice. Each cell is a periodic stack of 200 to 350 atoms or so, and a charge's images are corrected for in a model of layered dielectrics. Each charge has the lowest form that a search found near that site with the charge kept at the defect. Where a level lies outside the stack's gap, one of its charges is only metastable, and may lie several eV over a form that gives its carrier to the bands. A layer's band edges are calculated apart, in the same functional on a k-mesh, and lined up by the potential at its inner atoms. They are the bulk material's, and lack a thin layer's confinement, though a monolayer's are those of the lone sheet. A crystal's have r²SCAN's shift from spin–orbit coupling, which nothing else has, and a glass's lie in the tails of its bands. Against 10 measured levels of dangling bonds at Si and SiC under SiO₂, HSE06 was 0.58 eV off on average (28% of the gap). That failed our check, as it did no better between like cases than predicting no change. On Si its +1/0 levels were on average 0.31 eV too low (28%), and its 0/−1 levels 0.13 eV too high (12%). On SiC those of a C adatom over a second-layer C, which may not be the measured centre, were 2.01 eV too high (62%). Against 46 measured levels of main-group defects in bulk crystals, placed in the middle of such stacks' channels, HSE06 gave a value for 43, and was 0.13 eV off on average (7% of the gap). That missed our marks, but beat predicting no change between like cases. Against 24 measured levels of transition metals placed likewise, HSE06 was 0.18 eV off on average (13% of the gap). That passed our check. Against 9 measured levels in insulators, which are less surely assigned, HSE06 gave a value for 7, and was 0.54 eV off on average (8% of the insulator's calculated gap), mostly too low. That missed our marks, but beat predicting no change between like cases. Against 36 measured valence offsets at insulators, HSE06 was 0.73 eV off on average (36% of their size), mostly too low. That missed our marks, but beat predicting no change between like cases. HSE06's isotropic hyperfine couplings were a median of 22% from 9 measured ones. That missed our marks, but beat predicting no change between like cases. No vacancy was annealed. An ionic glass can close up around an ionised one, so charge +2 may reach lower forms, which would raise its levels. In two bulk cells of amorphous IGZO, anneals gained 0.5 to 0.9 eV, though much of that may have been the glass's own ageing."], "members": [{"member": "0%: a vacancy of O, 3.1 Å into the amorphous SiO₂ from interface 1, amorphous HfO₂ under amorphous SiO₂ (at O196, which was bonded to two Si), from the valence edge of amorphous HfO₂", "HSE06": 3.69, "HISS": 3.62, "r²SCAN": 4.72}, {"member": "50%: a vacancy of O, 3.1 Å into the amorphous SiO₂ from interface 1, amorphous Hf₀.₅Zr₀.₅O₂ under amorphous SiO₂ (at O196, which was bonded to two Si), from the valence edge of amorphous Hf₀.₅Zr₀.₅O₂", "note": "In r²SCAN charge +1 lies 0.32 eV lower, by its relaxation alone, once the defect has moved to a site nearby, which isn't counted here. In a cell of twice the area, charge +2 relaxed to other bonds, which is part of its change there.", "HSE06": 3.74, "HISS": 3.59, "r²SCAN": 4.73}, {"member": "100%: a vacancy of O, 3.1 Å into the amorphous SiO₂ from interface 1, amorphous ZrO₂ under amorphous SiO₂ (at O196, which was bonded to two Si), from the valence edge of amorphous ZrO₂", "HSE06": 3.62, "HISS": 3.56, "r²SCAN": 4.55}], "agreement": {"margin": 0.05, "all methods": {"on_each_member's_sign": {"agree": 3, "disagree": 0}, "on_each_pair's_order": {"agree": 1, "disagree": 0, "too_close_to_tell": 2}}, "HISS against HSE06": {"on_each_member's_sign": {"agree": 3, "disagree": 0}, "on_each_pair's_order": {"agree": 1, "disagree": 0, "too_close_to_tell": 2}, "mean_difference": -0.0933, "mean_absolute_difference_as_percent_of_the_mean_size": 2.5, "mean_absolute_difference_in_changes_between_members_as_percent_of_their_mean_size": 75.0}, "r²SCAN against HSE06": {"on_each_member's_sign": {"agree": 3, "disagree": 0}, "on_each_pair's_order": {"agree": 2, "disagree": 0, "too_close_to_tell": 1}, "mean_difference": 0.983, "mean_absolute_difference_as_percent_of_the_mean_size": 26.7, "mean_absolute_difference_in_changes_between_members_as_percent_of_their_mean_size": 83.3}}}, {"quantity": "the formation energy of charge 0, in eV, with atoms exchanged with their elements", "methods_and_checks": ["Plane-wave PAW DFT, with waves that fade out about a cutoff of 510 eV and end at 561, the one k-point (¼, ¼, ¼) and 0.01 eV of Gaussian smearing. The meta-GGA r²SCAN and the screened hybrid HSE06 each relaxed all the atoms, at a fixed lattice. Each cell is a periodic stack of 200 to 350 atoms or so, and a charge's images are corrected for in a model of layered dielectrics. Each charge has the lowest form that a search found near that site with the charge kept at the defect. Where a level lies outside the stack's gap, one of its charges is only metastable, and may lie several eV over a form that gives its carrier to the bands. A layer's band edges are calculated apart, in the same functional on a k-mesh, and lined up by the potential at its inner atoms. They are the bulk material's, and lack a thin layer's confinement, though a monolayer's are those of the lone sheet. A crystal's have r²SCAN's shift from spin–orbit coupling, which nothing else has, and a glass's lie in the tails of its bands. Against 10 measured levels of dangling bonds at Si and SiC under SiO₂, HSE06 was 0.58 eV off on average (28% of the gap). That failed our check, as it did no better between like cases than predicting no change. On Si its +1/0 levels were on average 0.31 eV too low (28%), and its 0/−1 levels 0.13 eV too high (12%). On SiC those of a C adatom over a second-layer C, which may not be the measured centre, were 2.01 eV too high (62%). Against 46 measured levels of main-group defects in bulk crystals, placed in the middle of such stacks' channels, HSE06 gave a value for 43, and was 0.13 eV off on average (7% of the gap). That missed our marks, but beat predicting no change between like cases. Against 24 measured levels of transition metals placed likewise, HSE06 was 0.18 eV off on average (13% of the gap). That passed our check. Against 9 measured levels in insulators, which are less surely assigned, HSE06 gave a value for 7, and was 0.54 eV off on average (8% of the insulator's calculated gap), mostly too low. That missed our marks, but beat predicting no change between like cases. Against 36 measured valence offsets at insulators, HSE06 was 0.73 eV off on average (36% of their size), mostly too low. That missed our marks, but beat predicting no change between like cases. HSE06's isotropic hyperfine couplings were a median of 22% from 9 measured ones. That missed our marks, but beat predicting no change between like cases. No vacancy was annealed. An ionic glass can close up around an ionised one, so charge +2 may reach lower forms, which would raise its levels. In two bulk cells of amorphous IGZO, anneals gained 0.5 to 0.9 eV, though much of that may have been the glass's own ageing."], "members": [{"member": "0%: a vacancy of O, 3.1 Å into the amorphous SiO₂ from interface 1, amorphous HfO₂ under amorphous SiO₂ (at O196, which was bonded to two Si), from the valence edge of amorphous HfO₂", "HSE06": 6.01, "HISS": 6.46, "r²SCAN": 6.18}, {"member": "50%: a vacancy of O, 3.1 Å into the amorphous SiO₂ from interface 1, amorphous Hf₀.₅Zr₀.₅O₂ under amorphous SiO₂ (at O196, which was bonded to two Si), from the valence edge of amorphous Hf₀.₅Zr₀.₅O₂", "note": "In r²SCAN charge +1 lies 0.32 eV lower, by its relaxation alone, once the defect has moved to a site nearby, which isn't counted here. In a cell of twice the area, charge +2 relaxed to other bonds, which is part of its change there.", "HSE06": 6.01, "HISS": 6.45, "r²SCAN": 6.18}, {"member": "100%: a vacancy of O, 3.1 Å into the amorphous SiO₂ from interface 1, amorphous ZrO₂ under amorphous SiO₂ (at O196, which was bonded to two Si), from the valence edge of amorphous ZrO₂", "HSE06": 6.02, "HISS": 6.46, "r²SCAN": 6.18}], "agreement": {"margin": 0.05, "all methods": {"on_each_member's_sign": {"agree": 3, "disagree": 0}, "on_each_pair's_order": {"agree": 0, "disagree": 0, "too_close_to_tell": 3}}, "HISS against HSE06": {"on_each_member's_sign": {"agree": 3, "disagree": 0}, "on_each_pair's_order": {"agree": 0, "disagree": 0, "too_close_to_tell": 3}, "mean_difference": 0.443, "mean_absolute_difference_as_percent_of_the_mean_size": 7.4, "mean_absolute_difference_in_changes_between_members_as_percent_of_their_mean_size": null}, "r²SCAN against HSE06": {"on_each_member's_sign": {"agree": 3, "disagree": 0}, "on_each_pair's_order": {"agree": 0, "disagree": 0, "too_close_to_tell": 3}, "mean_difference": 0.167, "mean_absolute_difference_as_percent_of_the_mean_size": 2.8, "mean_absolute_difference_in_changes_between_members_as_percent_of_their_mean_size": null}}}]}